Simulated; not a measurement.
{"formula": "Y2GeP", "space_group": "Cmcm", "property": "relaxed structure and formation energy", "method": {"name": "r²SCAN", "program": "dft", "known_error": "On compounds other than oxides and halides in our tests, it missed measured formation enthalpies by 0.06 eV per atom and volumes by 1.6% on average. Its competing phases and elements may have used any of our builds. Put on one zero, their energies agreed within 0.13 meV per atom in nine of ten, but about one magnetic run in fifty ended in another state."}, "notes": ["A learned potential took the relaxation's first steps, and DFT finished it. No distortion of lower symmetry was looked for, except any that an order of spins or orbitals brings, so the crystal may be unstable against one.", "The hull is built from a list of measured and predicted phases of these elements, in the same method. Most of those were relaxed by a learned potential and then loosely by DFT, which in a few left the potential's cell as it was.", "In our tests the cohesive energies of 22 transition metals missed by 0.4 eV per atom on average, and a compound carries its elements' errors in proportion.", "The states at the Fermi level are averaged over about 0.1 eV.", "A label such as Y1 counts that element's sites, in the structure's order.", "Our list of phases has no other structure of this formula, so none was compared."], "structure": {"cell": {"a": 4.158, "b": 22.266, "c": 3.972}, "sites": [["Y", "4c", 0, 0.0664, 0.25], ["Y", "4c", 0, 0.3125, 0.25], ["Ge", "4c", 0, 0.4581, 0.25], ["P", "4c", 0, 0.1879, 0.25]], "relaxed_in": "r²SCAN", "before_relaxation": {"source": "a calculated one from the Alexandria database", "space_group": "Cmcm", "cell": {"a": 4.158, "b": 22.312, "c": 3.98}, "sites": [["Y", "4c", 0, 0.0669, 0.25], ["Y", "4c", 0, 0.3122, 0.25], ["Ge", "4c", 0, 0.4582, 0.25], ["P", "4c", 0, 0.1881, 0.25]]}}, "values": {"formation_energy_eV_per_atom": -1.416, "energy_above_hull_meV_per_atom": 8, "cohesive_energy_eV_per_atom": 5.29, "band_gap_eV": 0.0, "states_at_fermi_level_per_eV_per_atom": 0.32, "unenhanced_sommerfeld_coefficient_mJ_per_K2_per_mol_of_atoms": 0.75, "density_g_per_cm3": 5.08, "volume_Å3_per_atom": 22.98, "magnetic_order": "none", "dimensions_of_bonding": 3, "is_polar": false, "nearest_neighbours_Å": {"Y–P": 2.71, "Ge–Ge": 2.72}, "neighbours": {"Y1": "1 P at 2.71 Å, 6 Ge (4 at 2.93 and 2 at 3.18 Å) and 2 Y at 3.56 Å", "Y2": "5 P (1 at 2.77 and 4 at 2.87 Å) and 1 Ge at 3.24 Å", "Ge": "2 Ge at 2.72 Å and 7 Y (4 at 2.93, 2 at 3.18 and 1 at 3.24 Å)", "P": "6 Y (1 at 2.71, 1 at 2.77 and 4 at 2.87 Å) [PY₆ octahedron]"}, "lowest_mixture_of_other_formulas": [{"formula": "YGe", "space_group": "Cmcm", "share_of_atoms": 0.5, "formation_energy_eV_per_atom": -0.977, "structure_is_from": "the Materials Project"}, {"formula": "YP", "space_group": "Fm-3m", "share_of_atoms": 0.5, "formation_energy_eV_per_atom": -1.872, "structure_is_from": "the Materials Project"}], "energy_above_that_mixture_meV_per_atom": 8}, "notes_on_the_results": {"notes": ["Through its 1 P, Y1 shares corners with 5 Y (Y–P–Y 90 to 180°). Through its 5 P, Y2 shares edges with 8 Y, and corners with 9 Y (Y–P–Y 90 to 180°). That count leaves out Ge.", "The formation energy is relative to hcp Y (ferromagnetic in r²SCAN, unlike the real metal; the moments lower that metal by about 40 meV per Y atom), diamond Ge and black P (measured enthalpies usually start from red P or else from white P, which lies higher).", "The relaxed crystal is itself among the listed phases, one from Alexandria.", "No lower state came from starting with parallel or opposed spins."]}, "run_times": {"relaxation_and_ground_state": ["The learned potential PET-MAD, first guess at the structure, which DFT may not use (8 atoms): 21 s on 4 vCPUs (AMD EPYC).", "r²SCAN single point, 14 runs: from 5 s (8 atoms, 200 k-points, light settings) to 55 s (16 atoms, 100 k-points, spin-polarised, light settings) on 4 vCPUs, summing to 4.0 min.", "r²SCAN relaxation (8 atoms, 243 k-points, 5 steps): 11 s on 4 vCPUs (Intel Xeon 6975P-C).", "r²SCAN single point with band energies (8 atoms, 240 k-points, bands at 212 k-points): 92 s on 4 vCPUs (AMD EPYC 7R43).", "Together these used 24 vCPU-minutes."]}}